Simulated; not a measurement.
{"material": "amorphous SiO₂/largely crystalline HfO₂ with an oxide layer of 75% Pm and 25% Ce", "family": "dipole layers between amorphous silica and largely crystalline hafnia", "design": {"dopant": "Ce", "codopant": "Pm", "share": 75}, "added_cations_1e14_per_cm2": {"Ce": 1.81, "Pm": 5.44}, "method": "Learned potentials made this structure. NEP89 quenched the two films, and PET-MAD relaxed them, and then, with every mass set to 25 u, melted the middle of the stack at 5000 K, held it at 3200 K for 4.5 ps, cooled it to 1400 K in 9 ps and then to 100 K, and relaxed it. r²SCAN in our DFT code at 500 eV (PAW, Γ point, dipole correction) then relaxed it for up to 12 steps, towards 0.12 eV/Å. Atoms tagged 0 stayed where the potentials put them, and those tagged 2 moved as one body. The undoped stacks' and crystalline oxides' values were calculated beforehand in our DFT code, with the same PAW files. A threshold shift is the vacuum step of a blank, which is the same stack with a layer of HfO₂, less this stack's. The learned potential is poor for open 4f shells, so it melted La in place of Pm, and only the DFT relaxation tells the two apart. There Pm is trivalent, with its 4f electrons held in the core, so their levels are left out of the gap.", "check_against_measurements": "This method missed its check: for six elements, differences between mean shifts were 0.32 V off, where 0.25 was allowed and predicting no change gives 0.44. That supports a large change's direction, and not its size. The other quantities are unchecked. No measured shift was compared for Ce. No measured shift was compared for Pm.", "limits": "There is no silicon channel, gate metal or fixed charge, and the layer was put at the interface by hand. The potentials have no explicit long-range electrostatics. PET-MAD's energies favour large dipoles more than r²SCAN's do, so it probably exaggerates differences between layers. The slab's free faces can set its gap. The melt's height is fixed by an assumed volume for each oxide, which the added thickness mostly repeats.", "note": "This is one small glass. Its step scatters from glass to glass by 0.6 to 1.2 V, depending on the layer, so only the mean of many is a prediction. A state's shares are as our DFT code divides it among the atoms, and another division would give other shares.", "caution": "Some of these results are doubtful; see the notes after them.", "zero_of_the_shifts": "The blank only adds HfO₂ to HfO₂, which should shift nothing, yet its vacuum step lies 0.26 ± 0.05 V from that of the stack with no layer, for an unknown cause. So the zero of these shifts is unsure by about that much, and those from the blank were mostly more negative than the measured ones.", "threshold_shift_of_all_cells_V": {"mean": -0.546, "standard_error": 0.064, "cells": 127, "mean_from_the_stack_with_no_layer": -0.279}, "r2SCAN": {"vacuum_step_hafnia_less_silica_eV": -0.41, "slab_gap_eV": 1.644, "highest_filled_state_shares": {"Si": 0.0, "O": 0.85, "Hf": 0.01, "Ce": 0.1, "Pm": 0.03}, "lowest_empty_state_shares": {"Si": 0.0, "O": 0.05, "Hf": 0.0, "Ce": 0.95, "Pm": 0.0}, "threshold_shift_V": -0.983, "largest_force_left_eV_per_angstrom": 1.599, "dopants": {"Ce": {"effective_coordination_number": 4.96, "oxygen_bond_angstrom": 2.238, "share_of_its_oxygens_on_Si": 0.18, "share_of_its_oxygens_on_Hf": 0.64}, "Pm": {"effective_coordination_number": 5.62, "oxygen_bond_angstrom": 2.375, "share_of_its_oxygens_on_Si": 0.36, "share_of_its_oxygens_on_Hf": 0.54}}, "Si_O_Si_bridges": 44, "oxygens_on_one_Si": 8, "O_O_bonds": 0}, "structure_from_the_learned_potentials": {"cell_angstrom": [10.5, 10.5, 29.0], "elements": "Si O O O O O O O O O Si Si O Si O O O O O Si O O Si Si Si O O Si O O O O O Si Si Si Si O O O Si O Si O O Si O Si O O O O O O O Si Si O O Si O Si Si O O Si O O O O O Si Hf Hf O Hf Hf O O O Hf O Hf O O O O O O O O O O O Hf Hf O O O O O O O O O O O Hf O O O Hf O Hf Hf O Hf O O Hf O Hf Hf O O Hf O O Hf O O Hf Hf O Hf O O O Hf O Hf O O Hf O Ce Pm O O O O Pm O O O Ce Pm Pm Pm O O Pm O O O", "tags": "010010000000111110100001100110100011110101010110101010110010011000011110111212122212222222211122112221121221121212111212122211122111212111121221111111111111111111111", "positions_angstrom": [[1.001, 0.464, 6.044], [0.73, 9.119, 9.865], [0.733, 9.462, 5.418], [10.414, 1.648, 5.703], [2.744, 8.361, 11.298], [9.079, 9.995, 8.382], [3.467, 5.588, 7.257], [7.79, 6.24, 5.056], [2.524, 7.428, 5.431], [0.857, 7.606, 7.369], [3.625, 1.691, 6.508], [9.263, 5.832, 5.639], [6.304, 9.461, 15.245], [4.016, 9.318, 11.24], [8.419, 2.69, 17.732], [6.991, 4.279, 12.196], [7.307, 6.724, 11.485], [1.061, 4.887, 7.606], [0.94, 9.661, 12.723], [0.24, 6.236, 7.999], [2.949, 3.075, 6.995], [9.174, 3.035, 7.736], [0.988, 7.881, 5.767], [7.813, 5.168, 11.189], [1.992, 3.711, 10.743], [4.939, 6.402, 5.108], [7.831, 2.153, 5.678], [9.755, 2.211, 10.824], [0.165, 6.264, 9.583], [4.55, 7.909, 7.188], [4.878, 1.728, 10.07], [6.599, 3.22, 7.736], [0.977, 0.293, 7.65], [2.572, 4.368, 7.869], [4.308, 1.778, 11.608], [0.074, 10.322, 8.972], [0.247, 5.967, 11.15], [7.411, 9.044, 10.24], [10.41, 6.859, 5.046], [5.336, 8.45, 11.803], [3.802, 6.824, 6.223], [8.328, 2.444, 10.007], [9.294, 2.764, 6.112], [7.75, 4.806, 9.57], [5.089, 1.95, 5.84], [6.447, 7.841, 10.735], [2.829, 4.148, 9.435], [7.906, 3.385, 8.713], [0.526, 3.18, 10.346], [3.947, 0.714, 7.741], [3.706, 0.257, 11.926], [9.305, 6.053, 7.263], [10.346, 0.856, 10.174], [6.349, 5.993, 7.218], [1.552, 5.052, 11.623], [7.306, 1.826, 16.868], [7.565, 9.588, 8.712], [6.233, 4.165, 5.281], [0.415, 7.373, 11.882], [6.339, 5.727, 5.612], [6.504, 0.295, 8.486], [4.963, 0.522, 8.976], [1.14, 8.785, 11.429], [2.498, 0.951, 5.596], [7.126, 8.416, 7.693], [6.422, 2.822, 6.149], [9.533, 4.225, 5.387], [9.41, 5.22, 11.651], [5.668, 7.153, 9.504], [2.976, 2.775, 11.625], [4.475, 9.664, 9.721], [5.906, 7.376, 7.923], [1.711, 5.225, 19.588], [1.631, 1.732, 20.033], [1.633, 3.261, 18.862], [8.792, 6.979, 23.525], [5.358, 5.085, 19.532], [1.789, 8.233, 21.94], [6.696, 6.749, 19.787], [1.792, 0.258, 22.135], [3.541, 9.645, 22.424], [5.291, 8.233, 21.942], [8.788, 3.258, 19.613], [0.044, 5.829, 23.948], [3.541, 3.022, 23.895], [8.792, 5.506, 22.139], [0.041, 8.269, 23.897], [5.29, 2.982, 21.939], [7.037, 3.021, 23.895], [7.041, 8.271, 23.9], [3.543, 0.582, 23.949], [3.586, 1.347, 19.662], [3.502, 4.474, 20.344], [9.409, 10.349, 17.94], [3.542, 4.394, 22.424], [0.041, 9.644, 22.427], [4.924, 8.678, 17.875], [8.282, 0.976, 15.811], [0.042, 3.021, 23.893], [7.04, 0.582, 23.954], [1.792, 2.984, 21.939], [9.989, 8.101, 16.633], [8.657, 8.282, 18.957], [3.542, 5.831, 23.951], [8.898, 4.334, 15.015], [8.79, 8.233, 21.942], [5.293, 0.258, 22.135], [3.325, 10.118, 18.281], [3.747, 9.124, 14.149], [5.29, 5.508, 22.136], [10.084, 1.7, 19.927], [7.041, 9.644, 22.429], [3.919, 0.954, 16.968], [1.793, 6.978, 23.522], [5.659, 1.454, 19.718], [3.428, 2.59, 14.772], [8.713, 0.014, 19.795], [8.79, 0.257, 22.14], [7.301, 4.478, 20.305], [5.292, 1.729, 23.522], [4.026, 6.767, 19.565], [8.791, 1.729, 23.524], [5.291, 6.979, 23.525], [7.04, 5.832, 23.949], [6.641, 0.725, 17.955], [5.371, 8.265, 19.838], [7.554, 1.734, 20.216], [0.042, 0.582, 23.949], [1.792, 1.731, 23.522], [0.4, 6.944, 19.51], [1.435, 0.274, 18.54], [0.276, 8.705, 18.469], [7.04, 4.395, 22.424], [6.807, 9.772, 20.305], [0.042, 4.394, 22.423], [2.23, 5.568, 17.751], [10.318, 4.558, 20.311], [10.431, 9.633, 20.357], [8.789, 6.478, 19.796], [1.794, 5.509, 22.132], [9.185, 6.016, 16.125], [3.537, 8.272, 23.894], [8.79, 2.983, 21.94], [3.667, 6.92, 17.424], [8.919, 5.459, 18.114], [7.763, 9.184, 16.637], [1.462, 8.409, 14.721], [0.313, 6.208, 14.925], [1.179, 3.295, 16.001], [2.211, 8.457, 17.658], [1.674, 0.064, 15.449], [0.188, 1.405, 16.612], [3.784, 9.484, 20.226], [5.347, 1.943, 12.796], [6.234, 2.598, 15.953], [3.844, 0.655, 14.69], [7.42, 2.729, 13.784], [0.561, 4.124, 14.086], [3.603, 3.36, 16.943], [3.684, 6.841, 15.459], [5.448, 3.134, 18.848], [5.477, 7.573, 14.31], [7.581, 7.116, 15.724], [5.012, 5.374, 17.59], [9.523, 2.349, 12.409]]}, "structure_after_r2SCAN": {"cell_angstrom": [10.5, 10.5, 29.0], "elements": "Si O O O O O O O O O Si Si O Si O O O O O Si O O Si Si Si O O Si O O O O O Si Si Si Si O O O Si O Si O O Si O Si O O O O O O O Si Si O O Si O Si Si O O Si O O O O O Si Hf Hf O Hf Hf O O O Hf O Hf O O O O O O O O O O O Hf Hf O O O O O O O O O O O Hf O O O Hf O Hf Hf O Hf O O Hf O Hf Hf O O Hf O O Hf O O Hf Hf O Hf O O O Hf O Hf O O Hf O Ce Pm O O O O Pm O O O Ce Pm Pm Pm O O Pm O O O", "tags": "010010000000111110100001100110100011110101010110101010110010011000011110111212122212222222211122112221121221121212111212122211122111212111121221111111111111111111111", "positions_angstrom": [[1.001, 0.464, 6.044], [0.612, 9.043, 9.839], [0.733, 9.462, 5.418], [10.414, 1.648, 5.703], [2.668, 8.291, 11.099], [9.079, 9.995, 8.382], [3.467, 5.588, 7.257], [7.79, 6.24, 5.056], [2.524, 7.428, 5.431], [0.857, 7.606, 7.369], [3.625, 1.691, 6.508], [9.263, 5.832, 5.639], [5.997, 9.252, 14.771], [3.944, 9.244, 11.221], [8.351, 2.22, 17.181], [6.925, 4.182, 12.036], [7.274, 6.69, 11.489], [1.061, 4.887, 7.606], [0.892, 9.616, 12.68], [0.24, 6.236, 7.999], [2.949, 3.075, 6.995], [9.174, 3.035, 7.736], [0.988, 7.881, 5.767], [7.778, 5.149, 11.149], [1.983, 3.711, 10.693], [4.939, 6.402, 5.108], [7.831, 2.153, 5.678], [9.804, 2.201, 10.71], [0.158, 6.27, 9.586], [4.55, 7.909, 7.188], [4.792, 1.714, 10.025], [6.599, 3.22, 7.736], [0.977, 0.293, 7.65], [2.572, 4.368, 7.869], [4.199, 1.704, 11.549], [0.076, 10.288, 8.946], [0.214, 5.944, 11.151], [7.406, 9.018, 10.236], [10.41, 6.859, 5.046], [5.278, 8.366, 11.765], [3.802, 6.824, 6.223], [8.336, 2.412, 9.978], [9.294, 2.764, 6.112], [7.78, 4.814, 9.524], [5.089, 1.95, 5.84], [6.438, 7.817, 10.725], [2.864, 4.181, 9.433], [7.906, 3.385, 8.713], [0.525, 3.208, 10.22], [3.947, 0.714, 7.741], [3.573, 0.2, 11.841], [9.305, 6.053, 7.263], [10.424, 0.854, 10.121], [6.349, 5.993, 7.218], [1.509, 5.003, 11.611], [7.355, 1.314, 16.252], [7.565, 9.588, 8.712], [6.233, 4.165, 5.281], [0.406, 7.326, 11.921], [6.339, 5.727, 5.612], [6.504, 0.295, 8.486], [4.953, 0.489, 8.973], [1.094, 8.743, 11.385], [2.498, 0.951, 5.596], [7.126, 8.416, 7.693], [6.422, 2.822, 6.149], [9.533, 4.225, 5.387], [9.374, 5.178, 11.614], [5.676, 7.115, 9.492], [2.904, 2.741, 11.594], [4.508, 9.626, 9.726], [5.906, 7.376, 7.923], [1.144, 4.673, 19.037], [1.17, 1.183, 19.612], [1.064, 2.64, 18.281], [8.24, 6.471, 22.973], [4.866, 4.612, 19.029], [1.236, 7.725, 21.389], [6.161, 6.294, 19.153], [1.24, -0.249, 21.583], [2.989, 9.138, 21.872], [4.739, 7.726, 21.391], [8.284, 2.682, 19.152], [-0.508, 5.321, 23.396], [2.989, 2.514, 23.344], [8.239, 4.999, 21.587], [-0.511, 7.761, 23.345], [4.738, 2.475, 21.387], [6.485, 2.513, 23.343], [6.489, 7.764, 23.348], [2.99, 0.074, 23.397], [3.114, 0.917, 19.201], [2.952, 3.951, 19.752], [9.128, 9.872, 17.433], [2.99, 3.886, 21.872], [-0.511, 9.136, 21.875], [4.37, 8.171, 17.293], [8.408, 0.554, 15.206], [-0.51, 2.513, 23.342], [6.488, 0.074, 23.402], [1.24, 2.476, 21.387], [9.677, 7.76, 16.048], [8.184, 7.811, 18.316], [2.99, 5.324, 23.4], [8.708, 3.994, 14.562], [8.238, 7.726, 21.391], [4.741, -0.25, 21.583], [2.802, 9.642, 17.608], [3.544, 8.892, 13.732], [4.738, 5.0, 21.584], [9.59, 1.152, 19.501], [6.489, 9.136, 21.877], [4.137, 0.572, 16.965], [1.241, 6.471, 22.971], [5.129, 0.885, 18.678], [3.397, 2.117, 14.626], [8.174, -0.482, 19.208], [8.238, -0.251, 21.588], [6.832, 4.038, 19.728], [4.74, 1.221, 22.971], [3.519, 6.26, 19.025], [8.239, 1.222, 22.972], [4.739, 6.471, 22.973], [6.488, 5.325, 23.397], [6.694, 0.158, 17.253], [4.809, 7.816, 19.284], [6.961, 1.223, 19.535], [-0.51, 0.074, 23.398], [1.24, 1.223, 22.97], [-0.103, 6.402, 19.006], [0.964, -0.299, 18.226], [-0.15, 8.208, 18.051], [6.488, 3.887, 21.872], [6.277, 9.248, 19.706], [-0.51, 3.887, 21.872], [1.737, 4.991, 17.216], [9.776, 4.027, 19.762], [9.861, 9.079, 19.851], [8.235, 5.992, 19.197], [1.242, 5.001, 21.58], [8.907, 5.711, 15.559], [2.985, 7.765, 23.342], [8.238, 2.475, 21.388], [3.164, 6.394, 16.932], [8.48, 5.13, 17.469], [7.662, 8.804, 16.008], [1.385, 8.084, 14.478], [0.119, 5.894, 14.518], [0.955, 2.754, 15.446], [1.691, 7.859, 17.15], [1.937, -0.403, 15.724], [0.005, 1.017, 16.372], [3.193, 8.975, 19.618], [5.315, 1.794, 12.659], [6.255, 2.015, 15.342], [4.16, 0.307, 14.594], [7.387, 2.466, 13.381], [0.309, 3.813, 13.701], [3.062, 2.939, 16.69], [3.238, 6.558, 14.951], [5.032, 2.725, 18.257], [5.128, 7.32, 13.994], [7.28, 6.792, 15.07], [4.473, 4.849, 17.049], [9.615, 2.3, 12.294]]}, "notes_on_the_results": {"known_limit": "Where our DFT code holds a lanthanide's 4f shell in the core, it uses pslibrary's PAW files with an added f projector. That projector was set by agreement with VASP, so a repeat in VASP isn't wholly independent. "}, "run_times": ["melt and quench of 2 cells with the learned potential PET-MAD, 64 runs (165 atoms): 2,588 to 6,067 s each on 4 vCPUs (AMD EPYC, Intel Xeon).", "r²SCAN relaxation in our DFT code, 128 runs (165 atoms): 529 to 2,604 s each on 16 vCPUs (AMD EPYC, Intel Xeon).", "HSE06 single point in our DFT code, 4 runs (165 atoms): 817 to 1,322 s each on 16 vCPUs (AMD EPYC, Intel Xeon)."]}